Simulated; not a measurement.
{"formula": "MoS2", "space_group": "P6_3/mmc", "property": "point defect", "of": {"defect": "Se on S's site"}, "method": {"name": "r²SCAN+rVV10 supercell at one k-point, searched from several starting structures in PBEsol, corrected for its size, and set against HSE06's band edges, with the energies of the states that are stable or nearly so from a larger supercell of 114 atoms", "program": "VASP 6.6.1, with our DFT code for the band edges and the permittivity, and pydefect 0.10.1 for the correction", "known_error": "This sort of defect wasn't checked systematically, but donors' levels deeper than 0.1 eV were 0.4 eV from measured ones on average, and anion vacancies' 0.6 eV; formation energies were 0.5 eV off for Schottky and Frenkel pairs, nearly all in halides, and a like calculation of neutral oxygen vacancies was 0.8 eV off; those tests had no larger supercell."}, "notes": ["Charges from +2 to −2 were calculated, in a supercell of 54 atoms whose images lie 9.5 Å apart. There, at one mean-value k-point, away from Γ, VASP relaxed 14 defect structures with PBEsol, and then, with r²SCAN+rVV10, the best at each charge that the defect held. A relaxation stops, often at its first step in the second functional, once it is predicted to gain under 4 meV more in the first or 8 meV in the second, and that gain is counted. One that runs out of steps may have up to 50 meV left. The size correction (after Kumagai and Oba) uses a static permittivity of 5.8 to 14.8 by axis.", "An electron that might trap itself beside it wasn't sought. Only the nearest neighbours are listed, so longer bonds may be left out."], "caution": "The crystal's structure or ground state is in some doubt; see the notes after the results.", "structure": {"cell": {"a": 3.173, "c": 12.435}, "sites": [["Mo", "2c", "1/3", "2/3", 0.25], ["S", "4f", "1/3", "2/3", 0.6249]], "relaxed_in": "r²SCAN+rVV10", "starting_structure": "a measured one from the Crystallography Open Database"}, "values": {"host_band_gap_eV": 1.47, "stable_charges": [0], "transition_levels": [], "formation_energy_with_fermi_level_at_valence_band_top_eV": {"0": 0.01}, "formation_energy_with_fermi_level_in_mid_gap_eV": 0.01, "growth_for_these_energies": {"favours_the_defect": "most", "chemical_potentials_from_elements_at_0_K_eV": {"Se": -1.13, "S": -1.49}, "in_equilibrium_with": ["solid Mo₃Se₄S₂ from our own calculations"]}}, "ground_state": {"method": "r²SCAN+rVV10", "program": "our DFT code", "energy_above_hull_meV_per_atom": 0, "magnetic_order": "none"}, "notes_on_the_results": {"notes": ["Aligned by the mean electrostatic potential, HSE06's valence-band top lies 0.28 eV below r²SCAN+rVV10's, and its conduction-band bottom 0.18 eV above r²SCAN+rVV10's, whose gap is 1.02 eV with the supercell's settings. Unless it is said below, a deep level stays put while those edges move, so its depth changes by that edge's shift.", "With r²SCAN+rVV10, VASP also relaxed the states that are stable or nearly so in a larger supercell, of 114 atoms whose images lie 13.8 Å apart, and corrected them likewise. That changed their energies by 0.00 eV at 0. The results include those changes, while the structures and any other state's energy are the first cell's. Counting from the valence-band top, the first cell alone gave no level in the gap.", "The defect is neutral at every Fermi level, with no level in the gap.", "At a charge of 0, it has 3 Mo at 2.52 Å, where S had 3 Mo at 2.40 Å.", "The remaining notes are on the crystal's structure and ground state.", "At its size, the gap in r²SCAN+rVV10 is typically 20 to 40% too narrow, by our tests, and can be under half the real one."]}, "run_times": {"this_property": ["Our DFT code, r²SCAN single point, 2 runs (6 atoms): 4 s (98 k-points) and 9 s (432 k-points) on 4 vCPUs (Intel Xeon).", "Our DFT code, r²SCAN single point with band energies, 4 runs (6 atoms): from 7 s (98 k-points, bands at 8 k-points) to 11 s (98 k-points, bands at 79 k-points) on 4 vCPUs (Intel Xeon), summing to 34 s.", "Our DFT code, HSE06 single point with band energies (6 atoms, 243 k-points, bands at 4 k-points): 47 s on 16 vCPUs (Intel Xeon).", "Our DFT code, r²SCAN DFPT Γ-point phonons, permittivity and Born charges with their ground state (6 atoms, 243 k-points, 243-point k-mesh for the density and further k-points of its own for the field's response): 12 s on 16 vCPUs (Intel Xeon).", "pydefect, finite-size charge corrections, 13 runs: 2 s each on 4 vCPUs (Intel Xeon), summing to 26 s.", "Its runs, timed or not, include those on the perfect crystal, and any on an element, but not those behind its hull of competing phases."]}}